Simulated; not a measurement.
{"formula": "Cu3TaTe2Se2", "space_group": "Cmm2", "property": "quasiparticle band gap", "method": {"name": "G₀W₀ from r²SCAN with the DFT code's correction for the incomplete basis, without phonons or spin–orbit coupling, but for the values that name the coupling", "program": "The DFT code, with the basis correction from", "known_error": "In our tests on 40 compounds of Cu, G₀W₀ from r²SCAN with the basis correction and the self-energy's diagonal alone missed 26 measured band gaps by 0.3 eV on average (by 14% in the median) and by 0.8 at worst, and was too wide in 6 and too narrow in 20. It lay from 0.19 eV below to 0.78 eV above the 14 measured optical gaps, which excitons can lower, and differed from them by 7% in the median. Spin–orbit coupling was included in those tests."}, "notes": ["For the gap with spin–orbit coupling, each band edge is moved as the coupling moves it in r²SCAN.", "Coordinates of k are in the reciprocal axes of the conventional cell."], "values": {"band_gap_eV": 2.03, "gap_type": "indirect", "valence_top_at": "zone-boundary point k = (0, 1, 0.5)", "conduction_bottom_at": "zone-boundary point k = (0, 0, 0.5)", "least_direct_gap_eV": 2.49, "least_direct_gap_at": "zone-boundary point k = (0, 0, 0.5)", "numerical_error_eV": 0.25, "quasiparticle_weight_at_valence_top": 0.74, "quasiparticle_weight_at_conduction_bottom": 0.76, "gap_between_the_same_states_in_r²SCAN_eV": 1.33, "gap_between_the_same_states_with_bare_exchange_eV": 8.0, "band_gap_with_spin_orbit_eV": 1.96, "least_direct_gap_with_spin_orbit_eV": 2.48}, "structure": {"cell": {"a": 8.081, "b": 8.254, "c": 5.738}, "sites": [["Cu", "2a", 0, 0, 0], ["Cu", "4c", 0.25, 0.25, 0.4886], ["Ta", "2a", 0, 0, 0.495], ["Te", "4d", 0.2685, 0, 0.7599], ["Se", "4e", 0, 0.2414, 0.2489]], "relaxed_in": "r²SCAN+rVV10", "starting_structure": "a calculated one from the Materials Project"}, "ground_state": {"method": "r²SCAN+rVV10", "program": "dft", "energy_above_hull_meV_per_atom": 2, "band_gap_eV": 1.31, "band_gap_with_spin_orbit_eV": 1.25, "magnetic_order": "none"}, "notes_on_the_results": {"notes": ["G₀W₀ starts from r²SCAN without rVV10, whose gap on this structure is 1.33 eV.", "On 64 k-points, with the screening and the empty bands cut off at 100 eV, G₀W₀'s gap is an unconverged 1.92 eV between the final edge states. Extrapolating the mesh, from 32 and 64 points, changes that by 0.00 eV. The DFT code's own correction for the incomplete basis, taken from two further runs on that finer mesh, one without it and one with it and with the program's own choice of bands and screening cutoff, changes it by +0.10 eV. The numerical error is about ±0.25 eV, mostly from the basis. The basis's share of that error isn't measured for this crystal, but is taken as 40% of the correction, and at least 0.25 eV.", "The compact d levels of Cu converge very slowly with the basis in GW, so where they form a band edge, the gap rests on the DFT code's correction for that basis, and may be off by a few tenths of an eV.", "As is usual, this G₀W₀ takes only the self-energy's diagonal, and linearises the quasiparticle equation. The weights Z are from the runs without the basis correction.", "The DFT code gives the quasiparticle levels and their correction for the basis, and our own scripts extrapolate them in k-points and interpolate them onto a denser mesh of k-points."]}, "run_times": {"this_property": ["G₀W₀@r²SCAN quasiparticle energies with their ground state (8 atoms, 32 k-points, 501 bands, 100 eV screening cutoff): 83 s on 4 vCPUs (Intel Xeon).", "G₀W₀@r²SCAN quasiparticle energies with their ground state (8 atoms, 64 k-points, 501 bands, 100 eV screening cutoff): 36 s on 16 vCPUs (Intel Xeon).", "r²SCAN+rVV10 single point with band energies, 2 runs (8 atoms, 48 k-points): 15 s (bands at 2 k-points) and 21 s (bands at 15 k-points) on 4 vCPUs (Intel Xeon).", "G₀W₀@r²SCAN quasiparticle energies without the basis correction, with their ground state (8 atoms, 64 k-points, 501 bands, 100 eV screening cutoff): 1.8 min on 4 vCPUs (Intel Xeon).", "G₀W₀@r²SCAN quasiparticle energies with the basis correction, with their ground state (8 atoms, 64 k-points, 336 bands, 100 eV screening cutoff): 92 s on 4 vCPUs (Intel Xeon).", "r²SCAN single point, 2 runs (8 atoms): 10 s (48 k-points) and 27 s (200 k-points) on 4 vCPUs (AMD EPYC).", "r²SCAN single point with band energies, 2 runs (8 atoms, 48 k-points): 15 s (bands at 17 k-points) and 26 s (bands at 77 k-points) on 4 vCPUs (AMD EPYC).", "r²SCAN+SOC single point with band energies (8 atoms, 48 k-points, with a search for the band edges over many further k-points): 18 s on 16 vCPUs (Intel Xeon).", "r²SCAN single point with band energies (8 atoms, 48 k-points, bands at 2 k-points): 16 s on 4 vCPUs (Intel Xeon).", "Together these used 42 vCPU-minutes."]}}